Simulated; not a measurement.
{"material": "amorphous SiO₂/largely crystalline HfO₂ with an oxide layer of 50% Al and 50% Be, at 3.6×10¹⁴ cations/cm²", "family": "thinner and thicker dipole layers between amorphous silica and largely crystalline hafnia", "design": {"dopant": "Be", "codopant": "Al", "share": 50, "cations": 4}, "added_cations_1e14_per_cm2": {"Al": 1.81, "Be": 1.81}, "method": "Learned potentials made this structure. NEP89 quenched the two films, and PET-MAD relaxed them, and then, with every mass set to 25 u, melted the middle of the stack at 5000 K, held it at 3200 K for 4.5 ps, cooled it to 1400 K in 9 ps and then to 100 K, and relaxed it. r²SCAN at 500 eV (PAW, Γ point, dipole correction) then relaxed it for up to 12 steps, towards 0.12 eV/Å. Atoms tagged 0 stayed where the potentials put them, and those tagged 2 moved as one body. The undoped stacks' and crystalline oxides' values were calculated beforehand in the DFT code, with the same PAW files. A threshold shift is the vacuum step of a blank, which is the same stack with a layer of HfO₂, less this stack's. The blank's layer has as many cations as this one. What HSE06 adds to the blank is taken from a blank with eight. No cell was tested for whether bonds still join the silica to the hafnia.", "check_against_measurements": "At this dose the method failed its check. With La, Al and Y, mean shifts from the blank were 0.165 V off, where predicting no shift gives 0.166, though the three came out in the measured order. From the stack with no layer, which wasn't the check's zero, they were 0.05 V off. The measured values were interpolated or scaled from other doses, and the other elements and quantities are unchecked at this one. Measured with Al alone, in other stacks: +40 mV for each 10¹⁴/cm² (Suarez-Segovia et al., IEEE Electron Device Letters), and +0.12 V for 0.56 nm of its oxide (Zheng et al., IEEE Transactions on Electron Devices, 2022). No measured shift was compared for Be.", "limits": "There is no silicon channel, gate metal or fixed charge, and the layer was put at the interface by hand. The potentials have no explicit long-range electrostatics. PET-MAD's energies favour large dipoles more than r²SCAN's do, so it probably exaggerates differences between layers. The slab's free faces can set its gap. The melt's height is fixed by an assumed volume for each oxide, which the added thickness mostly repeats.", "note": "This is one small glass. Its step scatters from glass to glass by 0.6 to 1.2 V, depending on the layer, so only the mean of many is a prediction. A state's shares are as the DFT code divides it among the atoms, and another division would give other shares.", "zero_of_the_shifts": "The blank only adds HfO₂ to HfO₂, which should shift nothing, yet its vacuum step lies 0.21 ± 0.05 V from that of the stack with no layer, for an unknown cause. So the zero of these shifts is unsure by about that much, and those from the blank were mostly more negative than the measured ones.", "threshold_shift_of_all_cells_V": {"mean": 0.135, "standard_error": 0.071, "cells": 126, "mean_from_the_stack_with_no_layer": 0.341}, "r2SCAN": {"vacuum_step_hafnia_less_silica_eV": -2.552, "slab_gap_eV": 3.46, "highest_filled_state_shares": {"O": 0.96, "Si": 0.03, "Hf": 0.01, "Be": 0.0, "Al": 0.0}, "lowest_empty_state_shares": {"O": 0.39, "Si": 0.0, "Hf": 0.61, "Be": 0.0, "Al": 0.0}, "threshold_shift_V": 1.239, "largest_force_left_eV_per_angstrom": 0.044, "dopants": {"Al": {"effective_coordination_number": 4.38, "oxygen_bond_angstrom": 1.842, "share_of_its_oxygens_on_Si": 0.11, "share_of_its_oxygens_on_Hf": 0.89}, "Be": {"effective_coordination_number": 2.98, "oxygen_bond_angstrom": 1.568, "share_of_its_oxygens_on_Si": 0.4, "share_of_its_oxygens_on_Hf": 1.0}}, "Si_O_Si_bridges": 42, "oxygens_on_one_Si": 12, "O_O_bonds": 0}, "structure_from_the_learned_potentials": {"cell_angstrom": [10.5, 10.5, 27.0], "elements": "O Si O Si O O O Si Si Si Si O O O O O O O Si O O O O O O O O Si Si O O O Si Si Si Si O O O O O Si O Si Si O O Si O O O Si Si Si O O Si O O O O O O O O O O Si Si O O Si O O O O Hf O Hf O Hf O O O O O O O Hf O O O O Hf O Hf Hf Hf Hf Hf O O O O O O O O Hf Hf O O O O O O O O Hf Hf O O Hf O Hf O O Hf O Hf O Hf O O Hf O Hf O Hf Hf O Hf O O O O Be Al Be O O O Al", "tags": "111000110111011110001100110111010010110011110001111000000001000001000001122112111111121221121221221122221211112111222112122222222112112122121122111111111", "positions_angstrom": [[6.635, 6.323, 14.283], [3.123, 2.094, 12.088], [6.371, 2.923, 9.563], [8.991, 2.382, 6.303], [5.299, 9.043, 7.202], [9.316, 6.219, 5.217], [1.704, 1.451, 12.504], [8.488, 1.925, 11.672], [4.609, 7.704, 7.785], [2.147, 4.723, 11.247], [6.475, 2.952, 16.717], [1.436, 0.059, 10.111], [9.418, 9.768, 7.564], [9.572, 1.131, 12.664], [6.963, 5.559, 9.557], [2.829, 6.149, 11.184], [4.472, 4.914, 9.523], [3.86, 3.095, 8.09], [1.38, 1.75, 6.662], [6.755, 5.609, 5.209], [2.993, 3.713, 12.182], [4.37, 7.671, 9.389], [10.026, 8.776, 5.216], [5.055, 3.831, 5.95], [6.05, 4.744, 11.674], [8.351, 1.301, 10.168], [8.08, 2.36, 7.657], [3.698, 7.483, 10.884], [9.608, 4.914, 11.367], [2.514, 8.572, 11.081], [10.437, 7.407, 7.415], [8.955, 3.448, 11.507], [5.292, 5.45, 5.883], [2.692, 6.386, 6.234], [2.619, 0.869, 9.377], [8.342, 5.941, 8.843], [4.916, 7.499, 11.928], [9.524, 5.454, 9.836], [0.071, 2.704, 6.575], [8.96, 0.892, 5.598], [1.973, 4.214, 9.704], [0.501, 1.308, 13.53], [0.642, 4.773, 11.817], [1.017, 9.159, 10.799], [9.948, 10.167, 6.066], [8.339, 5.241, 7.402], [8.464, 3.611, 5.384], [7.331, 1.719, 8.952], [7.655, 8.335, 12.093], [0.062, 9.144, 12.08], [4.275, 1.512, 13.038], [4.161, 2.634, 6.568], [5.199, 0.071, 7.717], [8.218, 5.172, 5.783], [0.951, 0.298, 6.064], [2.693, 2.35, 5.896], [10.4, 7.28, 5.784], [2.547, 5.174, 7.327], [3.906, 0.121, 8.695], [0.063, 8.451, 9.68], [8.208, 7.57, 8.684], [5.4, 6.366, 7.25], [3.919, 6.022, 5.2], [6.625, 0.3, 8.425], [1.715, 1.569, 8.225], [3.331, 1.772, 10.518], [4.995, 1.237, 6.591], [9.597, 8.398, 8.414], [3.162, 4.442, 8.655], [3.12, 7.67, 7.128], [1.366, 6.71, 5.382], [5.927, 4.428, 10.102], [2.754, 9.591, 17.116], [1.633, 9.806, 21.796], [1.634, 6.308, 21.8], [10.249, 2.872, 18.142], [3.692, 4.667, 17.55], [1.631, 2.806, 21.796], [8.888, 9.29, 13.204], [0.53, 8.282, 16.279], [3.887, 0.943, 17.416], [10.109, 4.421, 16.078], [0.076, 0.929, 16.494], [2.738, 2.747, 17.901], [2.115, 4.496, 16.188], [4.038, 4.558, 19.787], [0.441, 5.796, 14.288], [9.288, 4.564, 19.786], [2.784, 8.057, 21.372], [5.238, 2.785, 17.807], [5.144, 9.872, 18.213], [9.291, 8.056, 19.787], [2.769, 6.642, 17.235], [2.78, 1.056, 21.369], [6.559, 1.059, 19.983], [1.053, 6.258, 16.214], [0.198, 9.806, 20.267], [5.449, 6.308, 20.271], [4.111, 8.157, 17.691], [6.308, 6.192, 16.177], [9.284, 1.063, 19.784], [1.313, 4.558, 19.982], [9.324, 9.81, 21.735], [9.322, 2.811, 21.736], [0.593, 10.422, 14.358], [9.326, 6.308, 21.742], [7.222, 10.157, 14.466], [8.894, 5.887, 12.457], [9.051, 4.714, 17.698], [1.209, 2.677, 16.571], [6.563, 4.559, 19.981], [4.824, 4.886, 16.027], [5.284, 0.529, 15.947], [10.382, 9.773, 18.292], [4.034, 1.058, 19.786], [6.885, 6.308, 21.8], [4.075, 9.809, 21.744], [8.149, 6.605, 17.174], [5.967, 1.292, 13.992], [8.03, 1.058, 21.368], [0.002, 6.252, 18.035], [4.075, 6.306, 21.74], [8.034, 8.057, 21.371], [1.318, 8.057, 19.98], [2.78, 4.556, 21.37], [6.882, 2.81, 21.798], [6.565, 8.056, 19.982], [5.445, 2.809, 20.27], [6.884, 9.807, 21.797], [9.134, 0.863, 17.761], [9.202, 7.8, 14.359], [5.446, 9.807, 20.271], [7.121, 1.718, 12.464], [5.612, 8.161, 16.25], [0.195, 2.808, 20.267], [5.172, 6.318, 18.156], [8.032, 4.558, 21.37], [1.309, 1.057, 19.98], [9.42, 8.165, 17.564], [0.197, 6.309, 20.271], [7.189, 4.396, 17.023], [6.639, 6.606, 12.367], [4.04, 8.063, 19.789], [4.072, 2.808, 21.739], [7.643, 1.958, 17.204], [8.034, 9.636, 17.11], [0.15, 4.277, 14.565], [6.522, 9.715, 16.079], [9.702, 6.549, 13.663], [6.305, 2.843, 15.132], [0.464, 2.74, 14.405], [2.463, 1.185, 15.943], [1.304, 10.121, 16.008]]}, "structure_after_r2SCAN": {"cell_angstrom": [10.5, 10.5, 27.0], "elements": "O Si O Si O O O Si Si Si Si O O O O O O O Si O O O O O O O O Si Si O O O Si Si Si Si O O O O O Si O Si Si O O Si O O O Si Si Si O O Si O O O O O O O O O O Si Si O O Si O O O O Hf O Hf O Hf O O O O O O O Hf O O O O Hf O Hf Hf Hf Hf Hf O O O O O O O O Hf Hf O O O O O O O O Hf Hf O O Hf O Hf O O Hf O Hf O Hf O O Hf O Hf O Hf Hf O Hf O O O O Be Al Be O O O Al", "tags": "111000110111011110001100110111010010110011110001111000000001000001000001122112111111121221121221221122221211112111222112122222222112112122121122111111111", "positions_angstrom": [[6.535, 6.409, 14.245], [2.975, 2.115, 12.062], [6.349, 2.941, 9.534], [8.991, 2.382, 6.303], [5.299, 9.043, 7.202], [9.316, 6.219, 5.217], [1.492, 1.576, 12.41], [8.346, 2.004, 11.654], [4.609, 7.704, 7.785], [2.099, 4.739, 11.23], [6.228, 3.08, 16.61], [1.426, 0.039, 10.082], [9.418, 9.768, 7.564], [9.383, 1.196, 12.678], [6.973, 5.568, 9.588], [2.786, 6.159, 11.165], [4.466, 4.938, 9.507], [3.86, 3.095, 8.09], [1.38, 1.75, 6.662], [6.755, 5.609, 5.209], [2.942, 3.734, 12.177], [4.329, 7.69, 9.39], [10.026, 8.776, 5.216], [5.055, 3.831, 5.95], [5.995, 4.753, 11.667], [8.3, 1.331, 10.176], [8.08, 2.36, 7.657], [3.641, 7.504, 10.876], [9.564, 4.946, 11.347], [2.446, 8.57, 11.141], [10.437, 7.407, 7.415], [8.858, 3.51, 11.516], [5.292, 5.45, 5.883], [2.692, 6.386, 6.234], [2.609, 0.856, 9.362], [8.342, 5.941, 8.843], [4.858, 7.521, 11.922], [9.539, 5.453, 9.811], [0.071, 2.704, 6.575], [8.96, 0.892, 5.598], [1.964, 4.208, 9.696], [0.331, 1.417, 13.485], [0.593, 4.784, 11.808], [0.968, 9.175, 10.802], [9.948, 10.167, 6.066], [8.339, 5.241, 7.402], [8.464, 3.611, 5.384], [7.307, 1.73, 8.932], [7.565, 8.38, 12.006], [-0.038, 9.234, 12.048], [4.053, 1.457, 13.049], [4.161, 2.634, 6.568], [5.199, 0.071, 7.717], [8.218, 5.172, 5.783], [0.951, 0.298, 6.064], [2.693, 2.35, 5.896], [10.4, 7.28, 5.784], [2.547, 5.174, 7.327], [3.906, 0.121, 8.695], [0.053, 8.423, 9.688], [8.208, 7.57, 8.684], [5.4, 6.366, 7.25], [3.919, 6.022, 5.2], [6.625, 0.3, 8.425], [1.715, 1.569, 8.225], [3.278, 1.773, 10.518], [4.995, 1.237, 6.591], [9.597, 8.398, 8.414], [3.162, 4.442, 8.655], [3.12, 7.67, 7.128], [1.366, 6.71, 5.382], [5.908, 4.438, 10.089], [2.521, 9.727, 17.054], [1.325, 9.949, 21.726], [1.326, 6.452, 21.731], [9.975, 3.012, 18.068], [3.452, 4.81, 17.464], [1.324, 2.949, 21.727], [8.748, 9.369, 13.117], [0.312, 8.433, 16.239], [3.671, 1.082, 17.334], [9.852, 4.562, 15.98], [-0.147, 1.05, 16.447], [2.497, 2.879, 17.855], [1.859, 4.632, 16.155], [3.73, 4.702, 19.717], [0.311, 5.895, 14.216], [8.98, 4.707, 19.716], [2.476, 8.2, 21.302], [4.994, 2.919, 17.709], [4.875, 10.007, 18.158], [8.984, 8.199, 19.718], [2.532, 6.788, 17.146], [2.472, 1.2, 21.3], [6.251, 1.202, 19.914], [0.821, 6.413, 16.138], [-0.11, 9.95, 20.197], [5.141, 6.451, 20.202], [3.87, 8.291, 17.612], [6.082, 6.317, 16.106], [8.977, 1.206, 19.714], [1.005, 4.702, 19.912], [9.016, 9.954, 21.665], [9.014, 2.954, 21.667], [0.452, 10.539, 14.312], [9.018, 6.451, 21.673], [7.02, 10.234, 14.371], [8.825, 5.956, 12.392], [8.811, 4.851, 17.607], [0.986, 2.802, 16.526], [6.255, 4.703, 19.911], [4.59, 5.013, 15.951], [5.079, 0.635, 15.876], [10.092, 9.908, 18.232], [3.726, 1.201, 19.717], [6.577, 6.451, 21.73], [3.767, 9.952, 21.675], [7.89, 6.74, 17.128], [5.791, 1.38, 13.913], [7.722, 1.202, 21.299], [-0.254, 6.391, 17.959], [3.767, 6.449, 21.67], [7.726, 8.2, 21.301], [1.01, 8.201, 19.911], [2.473, 4.699, 21.301], [6.574, 2.953, 21.728], [6.257, 8.2, 19.913], [5.137, 2.952, 20.201], [6.576, 9.95, 21.728], [8.877, 1.003, 17.678], [9.078, 7.896, 14.295], [5.138, 9.95, 20.202], [6.945, 1.834, 12.396], [5.375, 8.284, 16.174], [-0.113, 2.952, 20.198], [4.906, 6.454, 18.094], [7.724, 4.702, 21.3], [1.001, 1.201, 19.91], [9.167, 8.305, 17.471], [-0.111, 6.452, 20.201], [6.953, 4.514, 16.938], [6.578, 6.623, 12.314], [3.732, 8.207, 19.72], [3.764, 2.951, 21.669], [7.376, 2.061, 17.091], [7.79, 9.765, 17.016], [-0.02, 4.39, 14.509], [6.301, 9.818, 15.97], [9.589, 6.655, 13.59], [6.047, 2.967, 15.028], [0.284, 2.851, 14.357], [2.245, 1.324, 15.892], [1.091, 10.249, 15.959]]}, "run_times": ["melt and quench of 2 cells with the learned potential PET-MAD, 64 runs (153 atoms): 2,022 to 5,559 s each on 4 vCPUs (AMD EPYC, Intel Xeon).", "r²SCAN relaxation, 128 runs (153 atoms): 87 to 717 s each on 16 vCPUs (AMD EPYC, Intel Xeon).", "HSE06 single point, 4 runs (153 atoms): 352 to 826 s each on 16 vCPUs (AMD EPYC, Intel Xeon)."]}